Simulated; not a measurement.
{"formula": "Mg2AuInSe4", "space_group": "I-42m", "property": "electric field gradients and quadrupole couplings", "method": {"name": "r²SCAN+rVV10", "program": "dft", "known_error": "These runs use's own PAW data, which differ from the ground state's."}, "notes": ["The gradients are for atoms at rest. Vzz is the tensor's principal value of largest size. A coupling is the size of eQVzz/h, for the isotope's tabulated quadrupole moment Q (Stone, IAEA, INDC(NDS)-0833, 2021).", "Spin–orbit coupling is left out, which can move the gradients at and beside Au and In. In our tests it moved some heavy elements' by next to nothing, and Bi's in Bi₂Se₃ by over half."], "caution": "The crystal's structure or ground state is in some doubt; see the notes after the results.", "values": {"sites": {"Mg": {"Vzz_1e21_V_per_m2": 0.29, "asymmetry": 0.0, "isotope": "25Mg", "quadrupole_coupling_size_MHz": 1.41, "highest_NQR_line_MHz": 0.423}, "Au": {"Vzz_1e21_V_per_m2": 2.68, "asymmetry": 0.0, "Vzz_axis": "along c", "isotope": "197Au", "quadrupole_coupling_size_MHz": 35.5, "highest_NQR_line_MHz": 17.7}, "In": {"Vzz_1e21_V_per_m2": -1.6, "asymmetry": 0.0, "isotope": "115In", "quadrupole_coupling_size_MHz": 29.9, "highest_NQR_line_MHz": 4.99}, "Se": {"Vzz_1e21_V_per_m2": 14.9, "asymmetry": 0.56}}}, "structure": {"cell": {"a": 6.027, "c": 11.69}, "sites": [["Mg", "4d", 0, 0.5, 0.25], ["Au", "2a", 0, 0, 0], ["In", "2b", 0, 0, 0.5], ["Se", "8i", 0.2478, 0.2478, 0.3719]], "relaxed_in": "r²SCAN+rVV10", "starting_structure": "a calculated one from the Alexandria database"}, "ground_state": {"method": "r²SCAN+rVV10", "program": "dft", "energy_above_hull_meV_per_atom": 84, "magnetic_order": "none"}, "notes_on_the_results": {"notes": ["By Löwdin's projections in the DFT code, Au's d orbitals hold 9.85 electrons, and dxy + dx²−y² − (dxz + dyz)/2 − dz² is +0.02, with z along the axis of Vzz. These counts move charge from anions to cations, so they compare only between sites with like neighbours, and to about 0.03 electron. A positive imbalance makes Vzz more positive, but uneven p orbitals, which aren't counted, often outweigh it.", "The gradient at Au is less sure than the known error says. Those of linear gold(I) were 11 to 38% too small, and those of square-planar gold(III) up to 1.9 mm/s off, most of all where the measured one is near zero.", "The remaining notes are on the crystal's structure and ground state.", "At its size, the gap in r²SCAN+rVV10 is typically 20 to 40% too narrow, by our tests, and can be under half the real one."]}, "run_times": {"this_property": ["r²SCAN+rVV10 single point with electric field gradients (8 atoms, 200 k-points): 32 s on 4 vCPUs (Intel Xeon).", "r²SCAN+rVV10 single point (8 atoms, 200 k-points): 24 s on 4 vCPUs (AMD EPYC).", "Together these used 3.7 vCPU-minutes."]}}